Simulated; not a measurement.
{"formula": "SrGa2S4", "space_group": "Fddd", "property": "the electronic and static permittivities, Born charges and optical vibrations at Γ", "method": {"name": "the dielectric response, starting from the crystal as relaxed in PBE", "program": "our DFT code", "run_in": "PBE", "as_run": ["Our DFT code calculated the response to a field and the vibrations at Γ by perturbation theory in PBE, for the relaxed crystal."], "by_quantity": ["birefringence: PBE, of the electrons alone, at long wavelengths; in size", "refractive index: PBE, of the electrons alone, at long wavelengths"], "in_general": "Perturbation theory gives the electronic permittivity and, except in most magnets, the Born charges. Where it can't take the ground state's functional, another stands in. Harmonic vibrations give the ions' part. Against measurements, r²SCAN's electronic permittivity was typically 5% off (HSE06's 2%), at worst 31% high or 66% low, and the top frequency 3%. Across 120 crystals, r²SCAN's static permittivity was typically 4% off below 20, and 21% above. Our DFT code gives the electrons' response and force constants. A repeat uses VASP. Our own scripts take slopes where runs give only forces or Berry phases, impose symmetry and sum rules, find the modes, and apply Gonze and Lee's formulas."}, "notes": ["Our DFT code calculated the response to a field and the vibrations at Γ by perturbation theory in PBE, for the relaxed crystal."], "values": {"electronic_permittivity": 5.23, "static_permittivity": 9.7, "refractive_index": 2.286, "birefringence": 0.254, "lowest_optical_vibration_at_Γ_in_cm⁻¹": 52, "highest_vibration_at_Γ_without_the_longitudinal_shift_in_cm⁻¹": 386, "highest_vibration_at_Γ_with_the_longitudinal_shift_in_cm⁻¹": 386}, "structure": {"origin_choice": 2, "cell": {"a": 12.35, "b": 20.758, "c": 21.215}, "sites": [["Sr", "8a", 0.125, 0.125, 0.125], ["Sr", "8b", 0.125, 0.125, 0.625], ["Sr", "16g", 0.125, 0.125, 0.3733], ["Ga", "32h", 0.0862, 0.3035, 0.2498], ["Ga", "32h", 0.1233, 0.2631, 0.7505], ["S", "32h", 0.0011, 0, 0.918], ["S", "32h", 0.0012, 0.2503, 0.6683], ["S", "32h", 0.0055, 0.3455, 0.499], ["S", "32h", 0.0159, 0.0775, 0.751]], "relaxed_in": "PBE", "starting_structure": "a calculated one from the Materials Project"}, "notes_on_the_results": {"notes": ["Electronic permittivity ε∞, with the ions held: 5.78 along a, 5.27 along b and 4.63 along c, with a mean of 5.23. Well below the gap and above the vibrations, the mean gives a refractive index of 2.286, and the birefringence is 0.254.", "Born charges in e, as means over directions, with their range over an element's sites: Sr +2.59 to +2.61, Ga +2.52 to +2.59, S −1.98 to −1.89.", "Static permittivity, with the ions free and the cell held: 10.3 along a, 10.3 along b and 8.48 along c, with a mean of 9.69. Of the 4.46 that the ions add to the mean, 0.58 comes from the vibration at 199 cm⁻¹ (kinetic energy 77% S and 17% Ga), 0.48 from that at 181 cm⁻¹ (84% S and 10% Sr) and 0.38 from that at 102 cm⁻¹ (57% Sr, 28% Ga and 15% S). The lowest vibration that adds 0.1 or more is at 84 cm⁻¹ (39% Sr, 31% S and 31% Ga), and adds 0.19. The polar vibrations' mean frequency, weighted by what each adds and taken over inverse squares, is 148 cm⁻¹.", "Optical vibrations at Γ, without the longitudinal shift, run from 52 to 386 cm⁻¹, and number 165. The lowest one's kinetic energy is 58% Ga and 40% S, and the highest one's 69% S and 31% Ga. With the field that a long polar wave brings, the polar vibrations reach 385 cm⁻¹ at most, so the highest frequency is still the 386 of one that isn't polar."]}, "run_times": {"this_calculation": ["Our DFT code, PBE DFPT Γ-point phonons, permittivity and Born charges with their ground state (56 atoms, 16 k-points, 64-point k-mesh for the field's response in a reduced basis): 35 min on 32 vCPUs (AMD EPYC)."]}}